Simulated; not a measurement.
{"formula": "LiMnPaO5", "space_group": "C2/c", "property": "effective masses", "method": {"name": "r²SCAN+U without spin–orbit coupling or phonons, as the bare bands' conductivity masses, averaged over each edge's carriers at 300 K", "program": "The DFT code and BoltzTraP2 26.3.1", "known_error": "We have no test on magnets or on f bands, whose masses depend strongly on the functional and the U."}, "notes": ["A carrier's mass is the harmonic mean over directions.", "The distance to the next band is the least at one k-point, among the states within 0.1 eV of the edge.", "A density-of-states mass is that of one band with both spins which would hold as many carriers.", "The moments are held in their order, which a real crystal may have lost at 300 K. Another order, even of nearly the same energy, can halve or double a heavy mass.", "Values are capped at 50 mₑ. A heavier mass is only rough, and the interpolation's noise can make it far too light.", "These masses can depend strongly on the U, and with the same U two codes differed by a quarter in one of our tests. Real carriers in such a crystal may hop as small polarons, which are left out.", "In reality an actinide's 5f bands are much changed by spin–orbit coupling and by correlation, which are left out, so the figures for any edge that is made of them are only a rough guide.", "Coordinates of k are in the reciprocal axes of the conventional cell.", "The remaining notes are on the crystal's structure and ground state.", "Few compounds of Pa have been made, so a missing competing phase is likelier than usual.", "In our tests on oxides, the gap in r²SCAN with a U missed measured ones by 0.5 eV on average, and was about as often too wide as too narrow.", "r²SCAN+U can choose the wrong magnetic order, or give one to a crystal that really has none."], "values": {"electron_mass_mₑ": 2.9, "electron_masses_by_direction_mₑ": {"at 8° from c": 1.3, "at 8° from the normal to the bc plane": 3.7, "along b": "over 50"}, "electron_density_of_states_mass_mₑ": 3.4, "effective_density_of_conduction_states_at_300_K_per_cm3": 1.6e+20, "conduction_bottom_at": "Γ", "distance_to_the_next_conduction_band_of_its_spin_eV": 0.39, "distance_to_the_conduction_bottom_of_the_other_spin_eV": 0.59, "hole_mass_mₑ": 2.7, "hole_masses_by_direction_mₑ": {"at 14° from [101]": 1.6, "along b": 3.0, "at 8° from [10−1]": 6.6}, "hole_density_of_states_mass_mₑ": 1.9, "effective_density_of_valence_states_at_300_K_per_cm3": 6.7e+19, "valence_top_at": "zone-boundary point k = (0, 1, 0)", "distance_to_the_next_valence_band_of_its_spin_eV": 0.23, "distance_to_the_valence_top_of_the_other_spin_eV": 0.32}, "structure": {"cell": {"a": 6.072, "b": 8.83, "c": 6.694, "beta": 109.44}, "sites": [["Li", "4e", 0, 0.3124, 0.25], ["Mn", "4a", 0, 0, 0], ["Pa", "4e", 0, 0.6455, 0.25], ["O", "4e", 0, 0.904, 0.25], ["O", "8f", 0.1331, 0.1854, 0.1186], ["O", "8f", 0.1788, 0.4473, 0.4533]], "relaxed_in": "r²SCAN+U (U = 1.7 eV on Mn)", "starting_structure": "a calculated one from the Alexandria database"}, "ground_state": {"method": "r²SCAN+U", "program": "dft", "energy_above_hull_meV_per_atom": 137, "magnetic_order": "ferromagnetic"}, "notes_on_the_results": {"notes": ["Electrons, whose edge lies at Γ: 1.31 mₑ at 8° from c, 3.71 at 8° from the normal to the bc plane and 65 along b, with a harmonic mean of 2.86. Their density-of-states mass, that of one band with both spins which would hold as many carriers as all their valleys do, is 3.41 mₑ. At the edge's own wavevector, the next band of its spin lies 0.57 eV higher. Among the states within 0.1 eV of the edge, that vertical distance falls to about 0.39 eV. The other spin's edge lies about 0.59 eV higher."]}, "run_times": {"this_property": ["r²SCAN+U single point with band energies, 5 runs (16 atoms, 288 k-points, spin-polarised): from 37 s (bands at 93 k-points) to 85 s (bands at 320 k-points) on 16 vCPUs (Intel Xeon), summing to 5.4 min.", "BoltzTraP2, band interpolation and Boltzmann transport (16 atoms, 9 bands, 599 irreducible k-points): 10 s on 4 vCPUs (Intel Xeon).", "Together these used 87 vCPU-minutes."]}}